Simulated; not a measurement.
{"formula": "HgZnS2", "space_group": "P-4m2", "property": "point defect", "of": {"defect": "Ni on Zn's site"}, "method": {"name": "r²SCAN supercell at one k-point, searched from several starting structures in PBEsol, corrected for its size, and set against HSE06's band edges", "program": "VASP 6.6.1, with our DFT code for the band edges and the permittivity, and pydefect 0.10.1 for the correction", "known_error": "Twenty-nine levels of Ti to Cu, nearly all in tetrahedral semiconductors, were 0.2 eV from measured ones on average, but both in gaps of over 3.5 eV were 0.8 too high; formation energies were 0.5 eV off for Schottky and Frenkel pairs, nearly all in halides, and a like calculation of neutral oxygen vacancies was 0.8 eV off."}, "notes": ["Charges from +4 to −2 were calculated, in a supercell of 48 atoms whose images lie 10.6 Å apart. There, at one mean-value k-point, away from Γ, VASP relaxed 32 defect structures with PBEsol, and then, with r²SCAN, the best at each charge that the defect held. A relaxation stops, often at its first step in the second functional, once it is predicted to gain under 4 meV more in the first or 8 meV in the second, and that gain is counted. One that runs out of steps may have up to 50 meV left. The size correction (after Kumagai and Oba) uses a static permittivity of 11.9 to 17.4 by axis."], "caution": "Some of these results are doubtful; see the notes after them.", "values": {"host_band_gap_eV": 1.54, "stable_charges": [1, 0], "further_charges_may_be_stable": true, "transition_levels": [{"charges": "+1/0", "above_valence_band_eV": 0.33, "below_conduction_band_eV": 1.21}], "formation_energy_with_fermi_level_at_valence_band_top_eV": {"+2": 0.83, "+1": 0.04, "0": 0.37, "-1": 2.03, "-2": 4.39}, "formation_energy_with_fermi_level_in_mid_gap_eV": 0.37, "growth_for_these_energies": {"favours_the_defect": "most", "chemical_potentials_from_elements_at_0_K_eV": {"Ni": -0.49, "Zn": -1.48}, "in_equilibrium_with": ["the phases into which the crystal would decompose, in its place", "solid ZnS from the Materials Project", "solid NiS"]}, "unpaired_electrons": {"+1": 3, "0": 2}, "capture_of_a_carrier": {"charge_before": 1, "captures": "electron", "zero_phonon_line_eV": 1.21, "relaxation_energy_eV": 0.55, "mean_phonon_energy_meV": 14, "huang_rhys_factor": 38.2, "classical_barrier_to_nonradiative_capture_eV": 0.2, "emission_peak_if_radiative_eV": 0.66, "emission_width_at_300_K_eV": 0.4}}, "structure": {"cell": {"a": 3.963, "c": 5.744}, "sites": [["Hg", "1a", 0, 0, 0], ["Zn", "1c", 0.5, 0.5, 0.5], ["S", "2g", 0, 0.5, 0.28]], "relaxed_in": "r²SCAN", "starting_structure": "a calculated one from the Open Quantum Materials Database"}, "ground_state": {"method": "r²SCAN", "program": "our DFT code", "energy_above_hull_meV_per_atom": 34, "magnetic_order": "none"}, "notes_on_the_results": {"notes": ["Aligned by the mean electrostatic potential, HSE06's valence-band top lies 0.38 eV below r²SCAN's, and its conduction-band bottom 0.24 eV above r²SCAN's, whose gap is 0.91 eV with the supercell's settings. These values leave out spin–orbit coupling, which narrows the ground state's gap by 0.02 eV. Unless it is said below, a deep level stays put while those edges move, so its depth changes by that edge's shift.", "No negative state was found to be stable in the gap (though the crossing (0/−1) lies only 0.12 eV inside the conduction band).", "At a charge of 0, with two unpaired electrons and 80% of the atoms' spin on one Ni, it has 4 S at 2.28 to 2.31 Å, where Zn had 4 S at 2.35 Å. At a charge of +1, with three unpaired electrons and 59% of the atoms' spin on one Ni, it has 4 S at 2.25 Å, where Zn had 4 S at 2.35 Å.", "These energies put the crystal 34 meV per atom above its competing phases of other formulas, so it is taken as level with them, which narrows the chemical potentials' range or fixes them.", "At a charge of +1 the defect can capture an electron from the conduction-band bottom, which frees 1.21 eV. The atoms then move, by 3.0 amu^½ Å in mass-weighted distance, and give 0.55 eV to phonons, so the emission peaks at 0.66 eV. Of that relaxation, 0.12 eV is the correction for the cell's size, mostly for the ions' polarisation beyond it. The motion and its forces are only those within the cell. By the forces that set off that motion, the phonons' mean energy is 14 meV, and so the Huang–Rhys factor is 38. That makes the band 0.21 eV wide at half its height in the cold, and 0.40 eV at 300 K. The two states' parabolas cross 0.20 eV up, which is the classical barrier to capture without light. Any error in HSE06's gap passes into these energies. Stiff modes rule the phonons' mean energy, so the Huang–Rhys factor is a lower bound. This isn't the light of a transition within Ni's own d or f shells, which wasn't calculated. In our tests in GaN, this method's emission peaks were 0.15 to 0.9 eV too low.", "Where Ni has a partly filled d or f shell, its levels are less sure, since r²SCAN misplaces such a shell. At a charge of +2 a state with four unpaired electrons lay lowest in PBEsol, but had some of its charge in a band. So the one that was kept, with no unpaired electrons, may be an excited state, and that charge more stable than it seems. At a charge of +3 a state with three unpaired electrons lay lowest in PBEsol, but had some of its charge in a band. So the one that was kept, with one unpaired electron, may be an excited state, and that charge more stable than it seems.", "With the Fermi level at the valence-band top, the formation energy is 1.76 eV at a charge of +4 and 1.05 eV at +3. By these runs those charges are never stable, and in a larger cell the defect may not keep them.", "At a charge of +2, where it isn't stable, the last carriers may be the band's own, which only so small a cell holds near the defect. The level (+1/0) lies inside r²SCAN's own valence band, and would leave the gap if it moved with that edge to HSE06's. An electron that might trap itself beside it wasn't sought. Only the nearest neighbours are listed, so longer bonds may be left out.", "The remaining notes are on the crystal's structure and ground state.", "Learned potentials relaxed some other structures of this formula and put them higher, and DFT didn't calculate them, so one may still be lower.", "Without spin–orbit coupling, a narrow gap in r²SCAN of a compound of Sb, Te, Hg or Tl can be too wide as well as too narrow."]}, "run_times": {"this_property": ["Our DFT code, r²SCAN single point (4 atoms, 96 k-points): 6 s on 4 vCPUs (AMD EPYC).", "Our DFT code, HSE06 single point with band energies (4 atoms, 245 k-points, bands at 2 k-points): 23 s on 16 vCPUs (AMD EPYC).", "Our DFT code, r²SCAN single point with band energies (4 atoms, 216 k-points, bands at 4 k-points): 6 s on 4 vCPUs (AMD EPYC).", "Our DFT code, r²SCAN DFPT Γ-point phonons, permittivity and Born charges with their ground state (4 atoms, 256 k-points, 864-point k-mesh for the density and further k-points of its own for the field's response): 69 s on 4 vCPUs (AMD EPYC).", "pydefect, finite-size charge corrections, 38 runs: 2 to 4 s each on 4 vCPUs, summing to 85 s.", "Its runs, timed or not, include those on the perfect crystal, and any on an element, but not those behind its hull of competing phases."]}}